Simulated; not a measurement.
{"formula": "Ga3AlO6", "space_group": "R-3", "property": "Bader charges", "method": {"name": "r²SCAN, with Bader's analysis of the density", "program": "our DFT code", "known_error": "In our tests on over 100 crystals, our DFT code's and VASP's mean charges of an element differed by 0.01 e in the median, and by about 0.3 e at most, in perchlorates, where our DFT code's match a calculation with all the electrons."}, "notes": ["A Bader charge is not an oxidation state: in a salt it's usually smaller, and in an alloy it also counts how the atoms share the space.", "Our own script averages the atoms' charges, and gives any maximum of the density on a bond between two like atoms of a non-metal or metalloid to those atoms.", "The remaining notes are on the crystal's structure and ground state.", "The gap in r²SCAN is typically 20 to 30% too narrow, by our tests."], "values": {"mean_charges_e": {"Ga": 2.01, "Al": 2.59, "O": -1.43}, "mean_basin_volumes_Å3": {"Ga": 7.0, "Al": 3.3, "O": 11.5}}, "structure": {"cell": {"a": 4.929, "c": 26.675}, "sites": [["Ga", "6c", 0, 0, 0.0737], ["Ga", "6c", 0, 0, 0.1784], ["Ga", "6c", 0, 0, 0.3213], ["Al", "6c", 0, 0, 0.4258], ["O", "18f", 0.001, 0.2994, 0.3759], ["O", "18f", 0.0109, 0.6955, 0.1246]], "relaxed_in": "r²SCAN", "starting_structure": "an ordered model of a disordered alloy, made by putting other elements into a structure from the Materials Project or the Crystallography Open Database and relaxing it with the learned potential PET-OMat"}, "ground_state": {"method": "r²SCAN", "program": "our DFT code", "energy_above_hull_meV_per_atom": 21, "magnetic_order": "none"}, "run_times": {"this_property": ["Our DFT code, r²SCAN single point with Bader charges (20 atoms, 242 k-points): 8 s on 16 vCPUs (AMD EPYC)."]}}